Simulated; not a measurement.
{"title": "GaCl₃(g) → GaCl₂* + Cl*, at two bonded surface atoms (bare Al and bare N) on AlN(11-20)", "sort": "dissociative adsorption", "process": "epitaxy on AlN from the vapour, or its doping, pretreatment or contamination", "equation": "GaCl₃(g) → GaCl₂* + Cl*", "surface": "AlN(11-20): the unreconstructed a-plane. It is clean. The site is two bonded surface atoms (Al and N), which are bare. In the equation, * marks a group on the surface.", "molecules": ["gallium trichloride"], "series": [{"series": "dissociative adsorption, as the reaction changes (crystal: AlN; face: (11-20); cover of the other sites: none; at two bonded surface atoms (bare Al and bare N))", "what_changes": "the reaction", "here": "GaCl₃(g) → GaCl₂* + Cl*"}, {"series": "dissociative adsorption, as the crystal changes (reaction: GaCl₃(g) → GaCl₂* + Cl*; face: (11-20); cover of the other sites: none; site: two bonded surface atoms)", "what_changes": "the crystal", "here": "AlN, at two bonded surface atoms (bare Al and bare N)"}, {"series": "dissociative adsorption, as the face changes (reaction: GaCl₃(g) → GaCl₂* + Cl*; crystal: AlN; cover of the other sites: none)", "what_changes": "the face", "here": "(11-20), at two bonded surface atoms (bare Al and bare N)"}], "method": {"slab": "The slab has 5 atomic layers, and was built at the bulk's r²SCAN+rVV10 lattice constants. Its lowest layer is held, as is the underside's ending of H. The top's reconstruction and cover were chosen, and weren't tested against others. For this record DFT relaxed all but the 32 held atoms of the slab's 96 (Al₄₀N₄₀H₁₆), in a periodic cell of 10.75 by 9.95 Å at 90° (1.07 nm²) that is 22.5 Å high. Any DFT that went into making the slab beforehand, as for its lattice constants, was done in our DFT code, another plane-wave PAW code.", "dft": "Plane-wave PAW DFT in VASP 6.6.1, with a cutoff of 500 eV, a 2×2 mesh of k-points shifted from Γ by 0.5 and 0.5 of a step, Gaussian smearing of 0.02 eV and a dipole correction. Each gas is one molecule in a box, at the same cutoff. The PAW datasets are VASP's Al, Cl_h, Ga_d, H_GW and N_GW_new, whose projectors are applied in real space on slabs. Structures were converged on r²SCAN+rVV10's own forces, to 0.03 eV/Å unless a doubt says otherwise, by our optimiser, in which a learned potential only chooses the next point. Each energy is then a single point from a fresh start, with its total moment held at a whole number. Where a closed shell on a slab had orbitals that polarise easily, or a narrow gap, a start with opposed moments was tried too, and a triplet if that won, if the gap was narrow or, in r²SCAN+rVV10, if one atom had filled and empty levels close together. A molecule with a small gap was tried at other total moments. Other methods began from r²SCAN+rVV10's moments, and on a slab kept an open shell's total. The lowest state is given, and that search can miss a lower one. The values in HSE06-D3(BJ), rev-vdW-DF2 and RPBE are such single points on r²SCAN+rVV10's structures, and not those methods' own minima or saddles. RPBE has no dispersion term, so can put a state that dispersion binds, as it does a large adsorbed molecule, far too high. Short launches in RPBE start each run, seed its spins, and print the charges of r²SCAN+rVV10's orbitals, which they then hold still. Their energies and forces, of which VASP can warn, aren't used.", "search": "Paths were searched with the potential PET-MAD (PET-MAD-S 1.6, learned from r²SCAN without spin), with D3(BJ) added. From 2 choices of reacting atoms it relaxed 112 poses with the bonds half made, tried to climb from 18 of them to saddles, and drove the bonds from 26 other starts, and found 21 paths, repeats included. The choices were of these sorts: GaCl₂ goes to the Al atom and Cl to the N atom; GaCl₂ goes to the N atom and Cl to the Al atom. One of the lowest paths was then tried in DFT. Each saddle has a negative curvature in DFT, and was followed down on both sides. A lower path, or another reaction altogether, may exist. Any barrier between the gas and the path's start wasn't searched for in DFT.", "zero_point_terms": "They are harmonic, from the vibrations of 10 atoms at and around the reacting bonds, with all the others held. Each is for r²SCAN+rVV10's own states, and needn't suit a method whose value is between others. DFT's are from central differences of 0.03 Å, which soften the turning of an X–H, so that a free H₂'s or HF's reads up to about 200i cm⁻¹. "}, "known_errors": ["This sort of step missed our check against measurements. Against 3 measured activation energies of hydrides' and HCl's sticking on Si(001) and Ge(001), with zero-point terms added and the lowest of our mechanisms for each, r²SCAN+rVV10 was off by 0.33 eV on average (98% of their mean size), and too low in each. On the same structures the error was 0.26 eV (77%) in HSE06-D3(BJ), 0.21 eV (62%) in rev-vdW-DF2, 0.19 eV (57%) in RPBE. An apparent activation energy of sticking is only a rough measure of the saddle's energy from the gas. These checks, and any counts of repeated searches, are from calculations in our DFT code, another code. On our DFT code's structures for 81 cases, VASP's barriers and energies differed from that code's by a mean 0.016 eV in r²SCAN+rVV10 (1.4% of their mean size), by 0.009 eV or less in HSE06-D3(BJ) and RPBE (under 1%), and by 0.031 eV in rev-vdW-DF2 (3%). In the 38 quickest of 64 cases that were repeated whole, r²SCAN+rVV10's values differed by a median 0.013 eV (1%). But three of those searches ended with another path or site, and had values up to fourfold, or 1.5 eV, apart.", "In 94 random steps of this kind, a second search with two to four times the tries found a path more than 0.1 eV lower, or one with no barrier, in 6, where barriers averaged 1.0 eV. Six slower ones hadn't ended, and neither search can find a mechanism that wasn't among its routes.", "In our DFT code, a finer k-mesh moved barriers and reaction energies by under 0.01 eV on average (under 1%), and by 0.17 eV at most.", "Energies are electronic ones, extrapolated to no smearing, with no zero-point, thermal or entropy terms and no spin–orbit coupling. They hold for this slab and coverage, and the slab's size wasn't varied for this case."], "doubts": ["Some of these results are doubtful; see the notes after them."], "reacting_bonds": {"site_and_mechanism": "GaCl₂ goes to the Al atom and Cl to the N atom", "bonds_to_form": ["Ga97–Al10", "Cl98–N7"], "bonds_to_break": ["Ga97–Cl98"]}, "outcome": "One saddle was found on the path.", "values": [{"quantity": "barrier", "definition": "The energy of the saddle less that of the adsorbed complex. The path itself starts 0.18 eV above the latter, and no barrier between those two was calculated.", "eV": null}, {"quantity": "saddle's energy from the gas", "definition": "The energy of the saddle less that of the reactants apart. It's negative where the saddle lies below the gas's level.", "eV": null}, {"quantity": "reverse barrier, with further reactions", "definition": "The energy of the saddle less that of the path's end. It isn't that of the equation as written, since other bonds have changed too (in the path's end, Al2–Cl99, Al10–Cl100 and N12–Ga97 formed, and Ga97–Cl99 and Ga97–Cl100 parted).", "eV": null}, {"quantity": "adsorption energy", "definition": "The energy of the adsorbed complex less that of the reactants apart. It's negative where the gas binds, before it reacts. Only places near the reacting sites were searched.", "eV": {"r²SCAN+rVV10": -3.59, "HSE06-D3(BJ)": -3.77, "rev-vdW-DF2": -3.23, "RPBE": -2.0}, "agreement": "The slab's 3 methods with dispersion agree on the sign, and span 0.54 eV, or 15% of r²SCAN+rVV10's value. RPBE, without dispersion, has the same sign as r²SCAN+rVV10.", "zero_point_term_to_add_eV": {"r²SCAN+rVV10": 0.04}}, {"quantity": "reaction energy, with further reactions", "definition": "The energy of the path's end less that of the reactants apart. It's negative where the step releases energy. The product is the minimum in which this path ends, and may not be the lowest. It isn't that of the equation as written, since other bonds have changed too (in the path's end, Al2–Cl99, Al10–Cl100 and N12–Ga97 formed, and Ga97–Cl99 and Ga97–Cl100 parted).", "eV": {"r²SCAN+rVV10": -0.99, "HSE06-D3(BJ)": -1.28, "rev-vdW-DF2": -1.17, "RPBE": 0.24}, "agreement": "The slab's 3 methods with dispersion agree on the sign, and span 0.29 eV, or 29% of r²SCAN+rVV10's value. RPBE, without dispersion, has the opposite sign to r²SCAN+rVV10.", "zero_point_term_to_add_eV": {"r²SCAN+rVV10": 0.0}}, {"quantity": "reaction energy to the lowest product found", "definition": "The same equation's energy, to the lowest product found, which DFT relaxed from a like state that this or another case had reached on the same face. This case's series take this value. In it N7 is bonded to Al5, Al25, Al10 and Ga97; Al10 is bonded to N12, N24, N7 and Cl98; Ga97 is bonded to N7, N3, Cl100 and Cl99; Cl98 is bonded to Al10. It's also held by Al5–Cl99 and Al9–Cl100.", "eV": {"r²SCAN+rVV10": -2.4, "HSE06-D3(BJ)": -2.64, "rev-vdW-DF2": -2.15, "RPBE": -0.82}, "agreement": "The slab's 3 methods with dispersion agree on the sign, and span 0.49 eV, or 20% of r²SCAN+rVV10's value. RPBE, without dispersion, has the same sign as r²SCAN+rVV10."}], "notes": ["No rate is given, since the barrier or the vibrations that were calculated don't support one.", "HSE06-D3(BJ)'s exact exchange is on VASP's coarser grid (PRECFOCK = Fast). "], "states": {"about": "All of these are r²SCAN+rVV10's, unless a key names another method. An atom's number is its place in the cell, and a bonded neighbour is any atom within about 1.3 times the sum of the covalent radii, which at a saddle can be a mere contact. Energies count from the surface before the step, with any arriving gas far away. An imaginary wavenumber is from DFT's curvature along a direction that the optimiser's model gave, so its size is roughly a lower limit. An atom's moment is that within its Voronoi cell. A slab's gap and edges are those of the whole thin slab at its k-points, surface states and underside included, so they aren't the material's own. Those points omit Γ, so they can overstate even the slab's gap, and serve only to compare states. Where a molecule has no bound empty level, its LUMO is a state of its box. The dipole is the whole cell's, and is positive where its positive end is on top. Bader's charges are from VASP's smooth valence density, in basins that critic2 found, and in tests lay up to 0.23 e from those of our DFT code (about 6% of Si's, and 10% of H's). ", "in_order": [{"state": "the surface before the step", "is": "a minimum", "bonded_neighbours_Å": {"N7": "Al5 1.78, Al10 1.79, Al25 1.85", "Al10": "N12 1.78, N7 1.79, N24 1.85"}, "bader_charges_e": {"N7": -2.34, "Al10": 2.34}, "gap_eV": {"r²SCAN+rVV10": 4.03, "HSE06-D3(BJ)": 4.75}, "band_edges_from_the_vacuum_eV": {"r²SCAN+rVV10": {"highest_filled": -6.07, "lowest_empty": -2.03}, "HSE06-D3(BJ)": {"highest_filled": -6.55, "lowest_empty": -1.8}}, "dipole_e_Å": 0.78}, {"state": "the arriving gas", "is": "a molecule of GaCl₃", "lengths_Å": {"Ga97–Cl98": 2.1}, "bonded_neighbours_Å": {"Ga97": "Cl99 2.10, Cl100 2.10, Cl98 2.10", "Cl98": "Ga97 2.10"}, "bader_charges_e": {"Ga97": 1.57, "Cl98": -0.53}, "homo_lumo_gap_eV": {"r²SCAN+rVV10": 5.63, "HSE06-D3(BJ)": 6.59}}, {"state": "the adsorbed complex", "is": "a minimum off the path, the lowest that was found with the gas whole, which may lie at another site", "energy_eV": -3.59, "lengths_Å": {"Ga97–Cl98": 2.14, "Ga97–N12": 1.9, "Cl100–Al2": 2.32}, "bonded_neighbours_Å": {"Al2": "N4 1.80, N15 1.82, N32 1.90, Cl100 2.32", "N12": "Al10 1.86, Al13 1.88, Al30 1.97, Ga97 1.90", "Ga97": "N12 1.90, Cl98 2.14, Cl99 2.23, Cl100 2.24", "Cl98": "Ga97 2.14", "Cl100": "Ga97 2.24, Al2 2.32"}, "bader_charges_e": {"Al2": 2.4, "N12": -2.18, "Ga97": 1.6, "Cl98": -0.58, "Cl100": -0.67, "sum over the atoms from the gas": -0.33}, "gap_eV": {"r²SCAN+rVV10": 3.59, "HSE06-D3(BJ)": 4.41}, "dipole_e_Å": 0.51, "other_bonds_since_the_reactants": "Al2–Cl100, N12–Ga97 and Al14–Cl99 formed"}, {"state": "the path's start", "is": "a minimum", "energy_eV": -3.42, "lengths_Å": {"Ga97–Al10": 2.86, "Cl98–N7": 3.59, "Ga97–Cl98": 2.26}, "other_bonds_since_the_reactants": "Al2–Cl99, Al10–Cl100, N12–Ga97 and Al13–Cl98 formed"}, {"state": "the saddle", "is": "a saddle", "energy_eV": -0.55, "lengths_Å": {"Ga97–Al10": 3.03, "Cl98–N7": 2.02, "Ga97–Cl98": 3.16}, "angles_deg": {"Cl98–Ga97–Al10": 57, "Ga97–Cl98–N7": 99}, "imaginary_wavenumber_per_cm": 508, "bonded_neighbours_Å": {"N7": "Al5 1.87, Al25 1.91, Al10 1.91, Cl98 2.02", "Al10": "N24 1.86, N12 1.86, N7 1.91, Cl100 2.18", "Ga97": "N12 2.09, Cl99 2.53, Cl100 2.76", "Cl98": "N7 2.02, Al13 2.64"}, "bader_charges_e": {"N7": -1.68, "Al10": 2.41, "Ga97": 0.79, "Cl98": -0.33, "sum over the atoms from the gas": -1.07}, "moments_muB": {"cell": 0.0, "N7": 0.21, "Ga97": -0.19, "Cl98": 0.11}, "gap_eV": {"r²SCAN+rVV10": 0.36, "HSE06-D3(BJ)": 0.7}, "dipole_e_Å": 0.48, "other_bonds_since_the_reactants": "Al2–Cl99, Al10–Cl100, N12–Ga97 and Al13–Cl98 formed, and Ga97–Cl99 and Ga97–Cl100 parted"}, {"state": "the path's end", "is": "a minimum", "energy_eV": -0.99, "lengths_Å": {"Ga97–Al10": 3.13, "Cl98–N7": 1.77, "Ga97–Cl98": 3.63}, "bonded_neighbours_Å": {"N7": "Cl98 1.77, Al5 1.89, Al25 1.94, Al10 1.96", "Al10": "N12 1.85, N24 1.87, N7 1.96, Cl100 2.16", "Ga97": "N12 2.24, Cl99 2.60", "Cl98": "N7 1.77"}, "bader_charges_e": {"N7": -1.59, "Al10": 2.41, "Ga97": 0.64, "Cl98": -0.1, "sum over the atoms from the gas": -1.05}, "gap_eV": {"r²SCAN+rVV10": 2.5, "HSE06-D3(BJ)": 3.39}, "dipole_e_Å": 0.44, "other_bonds_since_the_reactants": "Al2–Cl99, Al10–Cl100 and N12–Ga97 formed, and Ga97–Cl99 and Ga97–Cl100 parted"}]}, "structures": {"about": "Positions in Å of the reacting groups and the atoms that hold them, with the vacuum along +z. The slab is periodic in its plane, so two bonded atoms may be printed a cell apart. The minima and saddles are r²SCAN+rVV10's.", "the path's start": "Al2 6.16 10.06 13.43; Al5 4.63 2.58 13.31; N7 4.48 4.35 13.46; Al10 6.16 4.97 13.41; N12 6.19 6.84 13.42; Al13 4.45 7.58 13.39; N24 7.18 4.40 11.98; Al25 3.58 4.97 11.98; Ga97 6.40 7.15 15.25; Cl98 4.20 7.10 15.76; Cl99 7.19 9.15 15.65; Cl100 7.21 5.13 15.72", "the saddle": "Al2 6.20 10.02 13.52; Al5 4.59 2.49 13.32; N7 4.52 4.36 13.40; Al10 6.32 4.97 13.53; N12 6.23 6.83 13.55; Al13 4.52 7.53 13.36; N24 7.16 4.39 11.98; Al25 3.55 5.00 11.88; Ga97 6.31 7.18 15.61; Cl98 3.73 5.51 14.86; Cl99 7.29 9.50 15.41; Cl100 7.14 4.55 15.50", "the path's end": "Al2 6.24 10.03 13.53; Al5 4.61 2.44 13.29; N7 4.47 4.32 13.44; Al10 6.31 4.99 13.56; N12 6.19 6.83 13.55; Al13 4.58 7.62 13.28; N24 7.15 4.40 12.00; Al25 3.55 5.01 11.88; Ga97 6.10 7.22 15.75; Cl98 3.49 4.88 14.80; Cl99 7.29 9.50 15.41; Cl100 7.08 4.49 15.52"}, "notes_on_the_results": {"doubts": ["By the path's end, Al2–Cl99, Al10–Cl100 and N12–Ga97 formed, and Ga97–Cl99 and Ga97–Cl100 parted too. The equation doesn't show that, and the energies include it."]}, "run_times": ["relaxations with the learned potential PET-MAD and D3(BJ) (96 atoms): 29 s on 8 vCPUs (Intel Xeon).", "search for the step's paths with the learned potential PET-MAD and D3(BJ) (100 atoms): 4,746 s on 16 vCPUs (AMD EPYC).", "r²SCAN+rVV10 relaxation in VASP, with the learned potential PET-MAD choosing the steps, 5 runs (96 to 100 atoms): 262 to 380 s each on 32 vCPUs (AMD EPYC, Intel Xeon).", "r²SCAN+rVV10 single point in VASP, after a rough start in RPBE, 11 runs (96 to 100 atoms): 218 to 2,328 s each on 32 vCPUs (AMD EPYC, Intel Xeon).", "r²SCAN+rVV10 relaxation of a molecule in VASP, with the learned potential PET-MAD choosing the steps (4 atoms): 259 s on 8 vCPUs (AMD EPYC).", "r²SCAN+rVV10 single point of a molecule in VASP, after a rough start in RPBE (4 atoms): 207 s on 8 vCPUs (AMD EPYC).", "r²SCAN+rVV10 search for saddles and their ends in VASP, with the learned potential PET-MAD choosing the steps, 2 runs (100 atoms): 5,999 to 21,074 s each on 32 vCPUs (AMD EPYC, Intel Xeon).", "rev-vdW-DF2 single point in VASP, after a rough start in RPBE, 4 runs (96 to 100 atoms): 252 to 381 s each on 16 vCPUs (AMD EPYC, Intel Xeon).", "RPBE single point in VASP, after a rough start in RPBE, 4 runs (96 to 100 atoms): 233 to 308 s each on 16 vCPUs (AMD EPYC, Intel Xeon).", "HSE06-D3(BJ) single point in VASP, after a rough start in RPBE, 5 runs (96 to 100 atoms): 984 to 33,557 s each on 32 vCPUs (AMD EPYC, Intel Xeon).", "rev-vdW-DF2 single point of a molecule in VASP, after a rough start in RPBE (4 atoms): 100 s on 8 vCPUs (AMD EPYC).", "RPBE single point of a molecule in VASP, after a rough start in RPBE (4 atoms): 39 s on 8 vCPUs (AMD EPYC).", "HSE06-D3(BJ) single point of a molecule in VASP, after a rough start in RPBE (4 atoms): 54 s on 8 vCPUs (AMD EPYC).", "rev-vdW-DF2 single point in VASP, after a rough start in RPBE (100 atoms): 1,110 s on 32 vCPUs (AMD EPYC).", "RPBE single point in VASP, after a rough start in RPBE (100 atoms): 2,766 s on 32 vCPUs (AMD EPYC).", "r²SCAN+rVV10 force constants by finite differences in VASP, 4 runs (96 to 100 atoms): 2,611 to 12,896 s each on 32 vCPUs (AMD EPYC, Intel Xeon).", "r²SCAN+rVV10 force constants by finite differences in VASP (4 atoms): 1,477 s on 8 vCPUs (AMD EPYC)."]}